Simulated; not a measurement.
{"formula": "Ti2RuZn", "space_group": "P4/mmm", "property": "Mössbauer parameters", "of": {"nucleus": "99Ru"}, "method": {"name": "r²SCAN", "program": "dft", "known_error": "In our tests its isomer shifts missed 11 measured ones by 0.06 mm/s on average, of a range of 1.9."}, "notes": ["The parameters are for atoms at rest. Velocities are for the γ ray of 89.4 keV. The coupling is eQVzz, for the excited level's tabulated quadrupole moment Q of +231 mb (Stone, IAEA, INDC(NDS)-0833, 2021).", "The isomer shift is against Ru metal, from the density at the nucleus by a straight line that is fitted to the measured shifts of 11 sites. Four of those are complex ions, which we calculated in salts of our own choice. We haven't compared this nucleus's calculated couplings with measured ones."], "values": {"sites": {"Ru": {"isomer_shift_mm_per_s": 0.16, "quadrupole_coupling_mm_per_s": 0.0, "Vzz_1e21_V_per_m2": 0.013, "asymmetry": 0, "Vzz_axis": "along c"}}}, "structure": {"cell": {"a": 4.378, "c": 3.091}, "sites": [["Ti", "2e", 0, 0.5, 0.5], ["Ru", "1a", 0, 0, 0], ["Zn", "1c", 0.5, 0.5, 0]], "relaxed_in": "r²SCAN", "starting_structure": "a calculated one from the Alexandria database"}, "ground_state": {"method": "r²SCAN", "program": "dft", "energy_above_hull_meV_per_atom": 71, "magnetic_order": "none"}, "notes_on_the_results": {"notes": ["By Löwdin's projections, Ru's d orbitals hold 7.44 electrons, and dxy + dx²−y² − (dxz + dyz)/2 − dz² is 0.00, with z along the axis of Vzz. These counts move charge from anions to cations, so they compare only between sites with like neighbours, and to about 0.03 electron. A positive imbalance makes Vzz more positive, but uneven p orbitals, which aren't counted, often outweigh it."]}, "run_times": {"this_property": ["r²SCAN single point with electric field gradients (4 atoms, 16,200 k-points): 17 s on 16 vCPUs (Intel Xeon).", "r²SCAN single point with electric field gradients (4 atoms, 6,422 k-points): 28 s on 4 vCPUs (Intel Xeon).", "r²SCAN single point (4 atoms, 3,564 k-points): 22 s on 4 vCPUs (Intel Xeon).", "Together these used 7.9 vCPU-minutes."]}}